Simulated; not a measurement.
{"formula": "BaPbSn2Te4", "space_group": "P2/m", "property": "relaxed structure and formation energy", "method": {"name": "r²SCAN+rVV10", "program": "dft"}, "notes": ["A learned potential took the relaxation's first steps, and DFT finished it. No distortion of lower symmetry was looked for, except any that an order of spins or orbitals brings, so the crystal may be unstable against one.", "The values with spin–orbit coupling rest on a further run, with no atom moved. All the others leave it out. In our tests on four compounds of Pb, formation energies lay 0.12 eV per atom below measured enthalpies on average without the coupling, and 0.03 below with it.", "The hull is built from a list of measured and predicted phases of these elements, in the same method. Most of those were relaxed by a learned potential and then loosely by DFT, which in a few left the potential's cell as it was.", "Without spin–orbit coupling, which lowers free atoms of Tl, Pb, Bi and Po, the cohesive energy is too high.", "A label such as Sn1 counts that element's sites, in the structure's order.", "The formation energy is relative to bcc Ba, fcc Pb, grey Sn and trigonal Te.", "Our list of phases has no other structure of this formula, so none was compared.", "Its two gaps alone don't show whether spin–orbit coupling has inverted the bands.", "Without spin–orbit coupling, the gap in r²SCAN+rVV10 of a compound of Pb, Bi or Po can be far wider than the real one, as it is in PbTe and Bi₂Te₃.", "With spin–orbit coupling a gap in r²SCAN+rVV10 is usually too narrow, unless the bands are inverted, so it needn't be nearer the real one than the gap without."], "structure": {"cell": {"a": 8.015, "b": 4.619, "c": 8.076, "beta": 109.22}, "sites": [["Ba", "1a", 0, 0, 0], ["Pb", "1e", 0.5, 0.5, 0], ["Sn", "1f", 0, 0.5, 0.5], ["Sn", "1g", 0.5, 0, 0.5], ["Te", "2m", 0.2536, 0, 0.7359], ["Te", "2n", 0.2642, 0.5, 0.2698]], "relaxed_in": "r²SCAN+rVV10", "before_relaxation": {"source": "a calculated one from the Alexandria database", "space_group": "P2/m", "cell": {"a": 8.103, "b": 4.671, "c": 8.156, "beta": 109.25}, "sites": [["Ba", "1a", 0, 0, 0], ["Pb", "1e", 0.5, 0.5, 0], ["Sn", "1f", 0, 0.5, 0.5], ["Sn", "1g", 0.5, 0, 0.5], ["Te", "2m", 0.2535, 0, 0.7356], ["Te", "2n", 0.2639, 0.5, 0.2698]]}}, "values": {"formation_energy_eV_per_atom": -0.741, "energy_above_hull_meV_per_atom": 51, "cohesive_energy_eV_per_atom": 3.53, "band_gap_eV": 0.8, "gap_is_direct": false, "least_direct_gap_eV": 0.9, "density_g_per_cm3": 6.42, "volume_Å3_per_atom": 35.3, "magnetic_order": "none", "formation_energy_with_spin_orbit_eV_per_atom": -0.712, "band_gap_with_spin_orbit_eV": 0.21, "least_direct_gap_with_spin_orbit_eV": 0.3, "dimensions_of_bonding": 3, "is_polar": false, "nearest_neighbours_Å": {"Sn–Te": 3.16, "Pb–Te": 3.32, "Ba–Te": 3.4}, "neighbours": {"Ba": "6 Te at 3.40 Å [BaTe₆ octahedron, angles 86 to 94°]", "Pb": "6 Te at 3.32 Å [PbTe₆ octahedron, angles 86 to 94°]", "Sn1": "6 Te at 3.25 Å [SnTe₆ octahedron, angles 86 to 94°]", "Sn2": "6 Te (2 at 3.16 and 4 at 3.17 Å) [SnTe₆ octahedron, angles 86 to 94°]", "Te1": "3 Sn (1 at 3.16 and 2 at 3.25 Å), 2 Pb at 3.32 Å and 1 Ba at 3.40 Å", "Te2": "3 Sn (2 at 3.17 and 1 at 3.25 Å), 1 Pb at 3.32 Å and 2 Ba at 3.40 Å"}, "lowest_mixture_of_other_formulas": [{"formula": "SnTe", "space_group": "Fm-3m", "share_of_atoms": 0.5, "formation_energy_eV_per_atom": -0.283, "structure_is_from": "the Materials Project"}, {"formula": "BaTe", "space_group": "Fm-3m", "share_of_atoms": 0.25, "formation_energy_eV_per_atom": -2.114, "structure_is_from": "the Materials Project"}, {"formula": "PbTe", "space_group": "Fm-3m", "share_of_atoms": 0.25, "formation_energy_eV_per_atom": -0.489, "structure_is_from": "the Materials Project"}], "energy_above_that_mixture_meV_per_atom": 51}, "notes_on_the_results": {"notes": ["Through its 6 Te, Ba shares edges with 2 Ba, 4 Pb and 6 Sn, and corners with 6 Sn. Through its 6 Te, Pb shares edges with 4 Ba, 2 Pb and 6 Sn, and corners with 6 Sn. Through its 6 Te, Sn1 shares edges with 4 Ba, 2 Pb and 6 Sn, and corners with 6 Pb. Through its 6 Te, Sn2 shares edges with 2 Ba, 4 Pb and 6 Sn, and corners with 6 Ba.", "No moments survive from a start with parallel spins.", "The band gap is indirect, from the zone-boundary point k = (0.5, 0, 0) to the zone-boundary point k = (0.5, 0.5, −0.5). The least direct gap lies at the zone-boundary point k = (0.5, 0.5, −0.5). Here k is in the reciprocal axes of the conventional cell."], "on_the_method": {"known_error": "On compounds with a large volume per atom in our tests, it missed measured formation enthalpies by 0.06 eV per atom and volumes by 1.7% on average. Its competing phases and elements may have used any of our builds. Put on one zero, their energies agreed within 0.13 meV per atom in nine of ten, but about one magnetic run in fifty ended in another state."}}, "run_times": {"relaxation_and_ground_state": ["The learned potential PET-MAD, first guess at the structure, which DFT may not use (8 atoms): 9 s on 4 vCPUs (AMD EPYC).", "r²SCAN+rVV10 single point, 2 runs (8 atoms): 15 s (48 k-points) and 19 s (32 k-points, spin-polarised) on 4 vCPUs (Intel Xeon).", "r²SCAN+rVV10 relaxation, 2 runs (8 atoms): 8 s (60 k-points, 6 steps) and 14 s (128 k-points, 4 steps) on 16 vCPUs (Intel Xeon).", "r²SCAN+rVV10 single point with band energies (8 atoms, 80 k-points, bands at 137 k-points): 18 s on 16 vCPUs (Intel Xeon).", "r²SCAN+rVV10 single point with band energies (8 atoms, 80 k-points, bands at 30 k-points): 29 s on 4 vCPUs (Intel Xeon).", "r²SCAN+rVV10+SOC single point with band energies, 2 runs (8 atoms, 48 k-points): 21 s (bands at 10 k-points) and 32 s (with a search for the band edges over many further k-points) on 16 vCPUs (Intel Xeon).", "Together these used 30 vCPU-minutes."]}}